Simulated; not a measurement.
{"formula": "Ni3(BO3)2", "space_group": "Pnnm", "property": "lattice thermal conductivity", "of": {"temperature_K": 300}, "method": {"name": "the phonons' Boltzmann equation with three-phonon, four-phonon and isotope scattering but none by spins, and wave-like tunnelling between branches, on forces from r²SCAN+U", "program": "The DFT code, phono3py 4.13 and FourPhonon 1.3, with our own scripts for the force constants", "known_error": "In our test of r²SCAN near 300 K on 44 crystals that are bonded in three dimensions, it lay typically 13% above single crystals' measured values and 50% above polycrystals', and one in ten was off by a factor of 2. None of those was a metal or a magnet, or held hydrogen."}, "notes": ["The crystal is taken as perfectly ordered, and any mixing of its elements on one kind of site, as in a solid solution, would usually lower the conductivity, and greatly if their masses differ widely.", "The conductivity is a mean over directions, for the perfect lattice as it is at 0 K, whether or not that survives to this temperature.", "The force constants were fitted to the forces in 32 randomly displaced supercells, with Born charges found by perturbation theory with PBEsol+U, on the crystal as relaxed in that, with a U of 6.2 eV on Ni.", "The strongest bonds set the cubic forces' share, which says little of a loosely held atom.", "The carriers' medians are weighted by the heat that each mode carries, and that of the free path needn't be the product of the other two. These medians follow whichever modes still carry the heat, so more scattering can raise them.", "Branches are counted from the lowest at each wavevector.", "The phonons' mesh has 315 wavevectors, and a listed mode's share of the heat is that of all its equivalent wavevectors together. The modes nearest Γ also stand for the longer waves that the mesh misses, so their shares, and those of the lowest frequencies, depend on the mesh.", "Tunnelling between branches is in the conductivity, and is left out of the shares of the heat and of the medians.", "The grains' walls are taken to scatter every phonon. The values by axis within one grain have the bulk crystal's tunnelling.", "An element's sites are numbered in the order in which the structure lists them.", "The heat capacity and the diffusivity too are the vibrations' alone.", "Wavevectors q are in the reciprocal axes of the conventional cell.", "The remaining notes are on the crystal's structure and ground state.", "In our tests on oxides of divalent Mn or Ni, the gap in r²SCAN with a U was mostly too narrow, by up to 1.8 eV.", "r²SCAN+U can choose the wrong magnetic order, or give one to a crystal that really has none."], "structure": {"cell": {"a": 4.467, "b": 5.408, "c": 8.311}, "sites": [["Ni", "2a", 0, 0, 0], ["Ni", "4f", 0, 0.5, 0.1837], ["B", "4g", 0.4577, 0.254, 0], ["O", "4g", 0.2469, 0.6762, 0], ["O", "8h", 0.2007, 0.7019, 0.3598]], "relaxed_in": "r²SCAN+U (U = 2.4 eV on Ni)", "starting_structure": "a measured one from the Crystallography Open Database"}, "values": {"conductivity_W_per_m_K": 12, "conductivity_by_axis_W_per_m_K": {"a": 13, "b": 11, "c": 12}, "isotopically_pure_conductivity_W_per_m_K": 12, "conductivity_in_100_nm_grains_W_per_m_K": 7.1, "conductivity_by_axis_within_one_100_nm_grain_W_per_m_K": {"a": 7.4, "b": 7.2, "c": 6.8}, "frequency_below_which_heat_is_carried_in_100_nm_grains_cm-1": {"50%": 107, "90%": 240}, "percent_of_heat_by_the_lowest_three_branches_in_100_nm_grains": 63, "lattice_thermal_diffusivity_mm2_per_s": 4.1, "isochoric_heat_capacity_MJ_per_m3_K": 2.95, "heat_carriers": {"median_free_path_nm": 52, "median_speed_km_per_s": 3.9, "median_lifetime_ps": 12, "percent_of_heat_capacity_that_carries_half_the_heat": 0.69}, "frequency_below_which_heat_is_carried_cm-1": {"50%": 81, "90%": 188}, "percent_of_heat_by_frequency_cm-1": {"0 to 100": 63, "100 to 150": 22, "150 to 200": 7, "200 to 250": 4, "250 to 300": 2, "over 300": 3}, "percent_of_heat_by_branch": {"1": 21, "2": 30, "3": 24, "4": 5, "5": 5, "6": 1, "7 to 66": 13}, "modes_that_carry_the_most_heat": [{"branch": 2, "at": "q = (1/9, 0, 1/5)", "equivalent_wavevectors": 4, "frequency_cm-1": 54, "speed_km_per_s": 4.5, "lifetime_ps": 79, "percent_of_heat": 5.5}, {"branch": 3, "at": "q = (0, 0, 1/5)", "equivalent_wavevectors": 2, "frequency_cm-1": 62, "speed_km_per_s": 7.5, "lifetime_ps": 44, "percent_of_heat": 4.8}, {"branch": 3, "at": "q = (1/9, 0, 0)", "equivalent_wavevectors": 2, "frequency_cm-1": 68, "speed_km_per_s": 8.0, "lifetime_ps": 35, "percent_of_heat": 4.5}, {"branch": 2, "at": "q = (1/9, 1/7, 0)", "equivalent_wavevectors": 4, "frequency_cm-1": 50, "speed_km_per_s": 4.1, "lifetime_ps": 47, "percent_of_heat": 2.8}, {"branch": 1, "at": "q = (1/9, 1/7, 1/5)", "equivalent_wavevectors": 8, "frequency_cm-1": 58, "speed_km_per_s": 3.9, "lifetime_ps": 27, "percent_of_heat": 2.6}, {"branch": 3, "at": "q = (0, 1/7, 0)", "equivalent_wavevectors": 2, "frequency_cm-1": 63, "speed_km_per_s": 7.0, "lifetime_ps": 24, "percent_of_heat": 2.6}, {"branch": 2, "at": "q = (0, 1/7, 1/5)", "equivalent_wavevectors": 4, "frequency_cm-1": 52, "speed_km_per_s": 4.2, "lifetime_ps": 39, "percent_of_heat": 2.5}, {"branch": 3, "at": "q = (1/9, 0, 1/5)", "equivalent_wavevectors": 4, "frequency_cm-1": 89, "speed_km_per_s": 7.2, "lifetime_ps": 13, "percent_of_heat": 2.4}], "heat_capacity_weighted_anharmonic_linewidth_percent_of_frequency": 1.3, "cubic_forces_at_classical_thermal_displacements_percent_of_harmonic": 14, "four_phonon_percent_of_heat_carrying_phonons_scattering": 4, "tunnelling_percent_of_conductivity": 3}, "ground_state": {"method": "r²SCAN+U", "program": "dft", "energy_above_hull_meV_per_atom": 0, "magnetic_order": "antiferromagnetic"}, "notes_on_the_results": {"notes": ["The forces are those of the antiferromagnetic state that was calculated, at 0 K. Its spins then have less symmetry than the crystal, so the fit averages the force constants over their domains, and misses the harmonic forces by 0.8%. Heat that the spins carry is left out, and so is their scattering of phonons. That scattering would lower the lattice's part, above all where the spins are disordered. In our test at 300 K, MnF₂, MnO and MnTe, and NiO and Fe₂O₃ with a U, came out at 0.7 to 1.4 times their measured conductivities, but Cr₂O₃ at 3.4 times.", "The conductivity would be 4% higher without four-phonon scattering, and unchanged in the relaxation-time approximation.", "Our own correction for the longest sound waves, which phono3py's mesh samples poorly, gives 17% of the conductivity.", "Tunnelling isn't calculated again for the mean values without four-phonon scattering, with one isotope of each element and in grains, but is held at 0.38 W/(m K).", "By the fitted force constants, the lowest optical mode at Γ is 130 cm⁻¹, moving the atoms mostly along b, with 57% of its kinetic energy on Ni (40% on Ni1 and 17% on Ni2) and 36% on O (19% on O2 and 17% on O1); and the lowest mode of the waves that double the cell, at q = (0, 0, 1/2), is 69 cm⁻¹, moving the atoms mostly along b, with 61% of its kinetic energy on Ni (39% on Ni2 and 22% on Ni1) and 33% on O (22% on O2 and 11% on O1).", "A separate calculation of its harmonic spectrum, by frozen waves, found no imaginary mode at its own wavevectors."]}, "run_times": {"this_property": ["Drawing of randomly displaced supercells: 4 s on 4 vCPUs (Intel Xeon).", "r²SCAN+U single point, 36 runs (spin-polarised): from 36 s (132 atoms, 4 k-points) to 2.6 min (220 atoms, 4 k-points) on 16 vCPUs (AMD EPYC), summing to 49 min.", "PBEsol+U single point, 2 runs (44 atoms, spin-polarised): 11 s (24 k-points) and 24 s (120 k-points) on 16 vCPUs (AMD EPYC).", "PBEsol+U relaxation (44 atoms, 24 k-points, spin-polarised, 6 steps): 16 s on 16 vCPUs (AMD EPYC).", "PBEsol+U single point with band energies, 3 runs (44 atoms, 120 k-points, spin-polarised): from 22 s (bands at 15 k-points) to 55 s (bands at 71 k-points) on 16 vCPUs (AMD EPYC), summing to 1.9 min.", "PBEsol+U DFPT permittivity and Born charges with their ground state (44 atoms, 24 k-points, 96-point k-mesh for the field's response in a reduced basis, spin-polarised): 11 min on 16 vCPUs (AMD EPYC).", "phono3py and FourPhonon, phonon Boltzmann transport with three-phonon scattering and randomly sampled four-phonon processes, after a fit of force constants to given forces (22 atoms, 315 three-phonon q-points): 4.1 min on 16 vCPUs (AMD EPYC).", "Together these used 18 vCPU-hours."]}}